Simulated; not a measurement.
{"formula": "SiP", "space_group": "Cmc2_1", "property": "relaxed structure and ground state", "method": {"name": "BEEF-vdW", "program": "VASP 6.6.1", "in_general": "The crystal is relaxed with density functional theory in VASP, a plane-wave PAW code, using BEEF-vdW, a nonlocal van der Waals functional that was trained on molecules, solids and surfaces, with spin. DFT starts from a learned potential's guess (PET-MAD or PET-OMat) where that lies near the starting structure, and from the starting structure too where the guess goes far. A few collinear magnetic orders are tried wherever a moment survives, and the relaxation keeps the starting symmetry unless such an order lowers it. All this is at 0 K, for perfectly ordered crystals, without zero-point energy, spin–orbit coupling or a Hubbard U. VASP gives the energies, forces and stresses, and our own optimiser moves the atoms and the cell, with the stress corrected for the finite cutoff."}, "values": {"volume_Å3_per_atom": 22.38, "density_g_per_cm3": 2.19, "formation_energy_eV_per_atom": -0.169, "band_gap_eV": 1.69, "least_direct_gap_eV": 1.75, "magnetic_order": "none"}, "structure": {"cell": {"a": 3.533, "b": 20.599, "c": 14.762}, "sites": [["Si", "4a", 0, 0.0603, 0], ["Si", "4a", 0, 0.1713, 0.0394], ["Si", "4a", 0, 0.2016, 0.6064], ["Si", "4a", 0, 0.2048, 0.4476], ["Si", "4a", 0, 0.4332, 0.9333], ["Si", "4a", 0, 0.4364, 0.0922], ["P", "4a", 0, -0.0004, 0.632], ["P", "4a", 0, 0.1136, 0.361], ["P", "4a", 0, 0.2313, 0.9075], ["P", "4a", 0, 0.3101, 0.6345], ["P", "4a", 0, 0.3451, 0.1787], ["P", "4a", 0, 0.4584, 0.4049]], "relaxed_in": "BEEF-vdW", "starting_structure": "a measured one from the Crystallography Open Database", "before_relaxation": {"space_group": "Cmc2_1", "cell": {"a": 3.526, "b": 20.563, "c": 13.666}, "sites": [["Si", "4a", 0, 0.06, 0], ["Si", "4a", 0, 0.1707, 0.0422], ["Si", "4a", 0, 0.2019, 0.6147], ["Si", "4a", 0, 0.2048, 0.443], ["Si", "4a", 0, 0.4326, 0.9279], ["Si", "4a", 0, 0.4358, 0.0994], ["P", "4a", 0, 0.0003, 0.6423], ["P", "4a", 0, 0.1138, 0.3497], ["P", "4a", 0, 0.231, 0.9001], ["P", "4a", 0, 0.3104, 0.6447], ["P", "4a", 0, 0.3445, 0.1928], ["P", "4a", 0, 0.4588, 0.3975]]}}, "measured": ["Measured at an unlisted temperature: a = 3.526 Å, b = 20.563 Å and c = 13.666 Å (Li et al., CrystEngComm, 2017; COD 7229436). The relaxed volume is 8.4% larger. In the measured cell, the relaxed fractional coordinates put every atom within 0.18 Å of its measured place."], "notes_on_the_results": {"notes": ["Relaxed SiP: space group Cmc2_1, 24 atoms in the primitive cell, 22.38 Å³ per atom, 2.19 g/cm³", "Neighbours: Si1, Si2, Si3, Si4, Si5 and Si6 have 3 P at 2.27 to 2.31 Å and 1 Si at 2.35 to 2.36 Å [SiP₃, with angles of 101, 102, 109 and 115°]. P1, P2, P3, P4, P5 and P6 have 3 Si at 2.27 to 2.31 Å.", "The strongest bonds, judged by their lengths, form layers, and the shortest contact between those is P–P at 4.07 Å.", "Formation energy: −0.169 eV per atom, from Si (space group Fd-3m) and black P (space group Cmce; measured enthalpies usually start from red P or else from white P, which lies higher).", "Magnetism: no moments survive from a start with parallel spins.", "Band gap (BEEF-vdW): 1.69 eV, indirect, from a point near k = (0.08, 0.07, 0) to a point near k = (0.35, 0.93, 0). The least direct gap is 1.75 eV, at Γ. Here k is in the reciprocal axes of the conventional cell."]}, "run_times": {"this_calculation": ["VASP, BEEF-vdW single point (24 atoms, 10 k-points, spin-polarised, light settings): 36 s on 32 vCPUs (AMD EPYC).", "The learned potential PET-OMat, finite-difference Hessian to precondition DFT's relaxation, 2 runs (24 atoms): 12 s each on 4 vCPUs (Intel Xeon).", "VASP, BEEF-vdW relaxation, 2 runs (24 atoms): 2.7 min (40 k-points, 3 steps) and 4.0 min (10 k-points, 6 steps) on 32 vCPUs.", "VASP, BEEF-vdW single point with band energies (24 atoms, 20 k-points, bands at 131 k-points): 4.5 min on 32 vCPUs (AMD EPYC).", "Together these used 6.3 vCPU-hours."]}}